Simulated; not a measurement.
{"formula": "YNi4Cu", "space_group": "Cmmm", "property": "relaxed structure and formation energy", "method": {"name": "r²SCAN", "program": "dft", "known_error": "On magnetic metals in our tests, it missed measured formation enthalpies by 0.08 eV per atom and volumes by 2% on average. Its competing phases and elements may have used any of our builds. Put on one zero, their energies agreed within 0.13 meV per atom in nine of ten, but about one magnetic run in fifty ended in another state."}, "notes": ["A learned potential took the relaxation's first steps, and DFT finished it. No distortion of lower symmetry was looked for, except any that an order of spins or orbitals brings, so the crystal may be unstable against one.", "The hull is built from a list of measured and predicted phases of these elements, in the same method. Most of those were relaxed by a learned potential and then loosely by DFT, which in a few left the potential's cell as it was.", "In our tests the cohesive energies of 22 transition metals missed by 0.4 eV per atom on average, and a compound carries its elements' errors in proportion.", "The states at the Fermi level are averaged over about 0.1 eV.", "A label such as Ni1 counts that element's sites, in the structure's order.", "The formation energy is relative to hcp Y (ferromagnetic in r²SCAN, unlike the real metal; the moments lower that metal by about 40 meV per Y atom), ferromagnetic fcc Ni and fcc Cu."], "caution": "Some of these results are doubtful; see the notes after them.", "values": {"formation_energy_eV_per_atom": -0.262, "energy_above_hull_meV_per_atom": 13, "cohesive_energy_eV_per_atom": 4.7, "band_gap_eV": 0.0, "states_at_fermi_level_per_eV_per_atom": 0.78, "unenhanced_sommerfeld_coefficient_mJ_per_K2_per_mol_of_atoms": 1.85, "density_g_per_cm3": 7.97, "volume_Å3_per_atom": 13.44, "magnetic_order": "ferromagnetic", "kind_of_order_is_decided_in_this_method": false, "net_moment_μB_per_formula_unit": 0.86, "dimensions_of_bonding": 3, "is_polar": false, "nearest_neighbours_Å": {"Ni–Ni": 2.4, "Ni–Cu": 2.44, "Y–Ni": 2.77}, "neighbours": {"Y": "14 Ni (2 at 2.77, 4 at 2.83 and 8 at 3.14 Å) and 4 Cu at 3.11 Å", "Ni1": "6 Ni (4 at 2.40 and 2 at 2.41 Å), 2 Cu at 2.44 Å and 4 Y at 3.14 Å [icosahedron]", "Ni2": "7 Ni (4 at 2.40, 2 at 2.73 and 1 at 2.96 Å), 2 Cu at 2.46 Å and 3 Y (1 at 2.77 and 2 at 2.83 Å)", "Cu": "8 Ni (4 at 2.44 and 4 at 2.46 Å) and 4 Y at 3.11 Å [icosahedron]"}, "shortest_distances_of_other_pairs_Å": {"Y–Y": 3.94, "Cu–Cu": 3.94}, "lowest_mixture_of_other_formulas": [{"formula": "YNi5", "space_group": "P6/mmm", "share_of_atoms": 0.667, "formation_energy_eV_per_atom": -0.292, "structure_is_from": "the Materials Project"}, {"formula": "YNi2Cu3", "space_group": "P6/mmm", "share_of_atoms": 0.333, "formation_energy_eV_per_atom": -0.243, "structure_is_by_analogy": true}], "energy_above_that_mixture_meV_per_atom": 13}, "structure": {"cell": {"a": 4.819, "b": 8.496, "c": 3.941}, "sites": [["Y", "2a", 0, 0, 0], ["Ni", "4f", 0.25, 0.25, 0.5], ["Ni", "4i", 0, 0.3259, 0], ["Cu", "2c", 0.5, 0, 0.5]], "relaxed_in": "r²SCAN", "before_relaxation": {"source": "a guess, made by putting other elements into another crystal's structure, and relaxing or resizing it with learned potentials", "space_group": "Cmmm", "cell": {"a": 4.819, "b": 8.504, "c": 3.929}, "sites": [["Y", "2a", 0, 0, 0], ["Ni", "4f", 0.25, 0.25, 0.5], ["Ni", "4i", 0, 0.3263, 0], ["Cu", "2c", 0.5, 0, 0.5]]}}, "notes_on_the_results": {"notes": ["Another structure of this formula, one built by analogy with a form of TbNi₄Cu, in space group P-6m2, lies 11 meV per atom below the crystal. That structure has a formation energy of −0.274 eV per atom and 13.4 Å³ per atom, and is listed with 6 atoms in its primitive cell. On its own mesh of k-points, that structure's gap is zero in r²SCAN.", "The relaxed crystal is itself among the listed phases, one built by analogy with a form of NdNi₄Cu.", "The magnetic order is undecided, since the lowest states are too close to rank with confidence. DFT often gives a metal weak moments that the real one lacks, so this one's may not be real."]}, "run_times": {"relaxation_and_ground_state": ["The learned potential PET-OMat, first guess at the structure, which DFT may not use (6 atoms): 9 s on 4 vCPUs (Intel Xeon).", "r²SCAN single point, 16 runs: from 10 s (6 atoms, 120 k-points, spin-polarised) to 98 s (12 atoms, 256 k-points, spin-polarised, light settings) on 4 vCPUs (Intel Xeon), summing to 9.8 min.", "r²SCAN single point, 5 runs (12 atoms, spin-polarised): from 9 s (256 k-points, light settings) to 50 s (550 k-points) on 16 vCPUs, summing to 1.7 min.", "r²SCAN relaxation, 3 runs: from 15 s (6 atoms, 1,100 k-points, 5 steps) to 1.7 min (12 atoms, 550 k-points, spin-polarised, 7 steps) on 16 vCPUs (Intel Xeon), summing to 2.2 min.", "r²SCAN single point, 2 runs (spin-polarised, light settings): 3.4 min (12 atoms, 210 k-points) and 5.1 min (6 atoms, 420 k-points) on 4 vCPUs (Intel Xeon).", "r²SCAN single point with band energies (6 atoms, 1,100 k-points, bands at 419 k-points, spin-polarised): 18 s on 16 vCPUs (Intel Xeon).", "Together these used 2.3 vCPU-hours."]}}